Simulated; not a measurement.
{"formula": "CsAgP2O6", "space_group": "P2_1/c", "property": "spin–orbit splittings at the band edges", "method": {"name": "r²SCAN with spin–orbit coupling", "program": "dft", "known_error": "In our tests on 11 semiconductors with no atom heavier than tellurium, r²SCAN's split-off energies were typically 5% under the measured ones (in Carrier and Wei, arXiv:cond-mat/0403409), while its gaps are usually too narrow, and its spin splittings have had only one test against measurement (Sakano et al., arXiv:1205.3005)."}, "notes": ["The bands, and so the gap, were made self-consistent with spin–orbit coupling, with no atom moved.", "The crystal has an inversion, which with time reversal keeps every level twofold, so no band's spins are split.", "Coordinates of k are in the reciprocal axes of the conventional cell.", "The remaining notes are on the crystal's structure and ground state.", "r²SCAN puts Cu's and Ag's filled d levels too high, so such a compound's gap is typically 0.8 to 1.5 eV too narrow, and can close."], "values": {"r²SCAN_gap_without_the_coupling_eV": 3.42, "r²SCAN_gap_with_the_coupling_eV": 3.37, "valence_top_at": "zone-boundary point k = (0.5, 0, 0)", "conduction_bottom_at": "Γ", "valence_spin_splitting_meV": 0, "valence_spin_splitting_coefficient_α_eV_Å": 0, "conduction_spin_splitting_meV": 0, "conduction_spin_splitting_coefficient_α_eV_Å": 0}, "structure": {"cell": {"a": 6.475, "b": 13.712, "c": 7.501, "beta": 98.35}, "sites": [["Cs", "4e", 0.2377, 0.1591, 0.2446], ["Ag", "4e", 0.3122, 0.0277, 0.6864], ["P", "4e", 0.1823, 0.6385, 0.8682], ["P", "4e", 0.3268, 0.6668, 0.5163], ["O", "4e", 0.0305, 0.1504, 0.5828], ["O", "4e", 0.1625, 0.6684, 0.6581], ["O", "4e", 0.23, 0.6124, 0.3539], ["O", "4e", 0.2952, 0.5436, 0.8977], ["O", "4e", 0.3409, 0.7188, 0.9677], ["O", "4e", 0.459, 0.1423, 0.894]], "relaxed_in": "r²SCAN", "starting_structure": "a calculated one from the Materials Cloud three-dimensional crystals database, as copied in the data set Massive Atomic Diversity"}, "ground_state": {"method": "r²SCAN", "program": "dft", "energy_above_hull_meV_per_atom": 0, "magnetic_order": "none"}, "notes_on_the_results": {"notes": ["Without the coupling, neither edge is a threefold level that lies clear of the other bands, so no split-off energy is given."]}, "run_times": {"this_property": ["r²SCAN+SOC single point with band energies (40 atoms, 18 k-points, with a search for the band edges over many further k-points): 42 s on 16 vCPUs (AMD EPYC)."]}}